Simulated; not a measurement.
{"formula": "CeRhSb", "space_group": "Pnma", "property": "Mössbauer parameters", "of": {"nucleus": "121Sb"}, "method": {"name": "r²SCAN", "program": "dft", "known_error": "In our tests its isomer shifts missed 16 measured ones by 0.5 mm/s on average, and its quadrupole couplings missed 83 measured ones of various elements, three of them Sb's, by 10% in the median."}, "notes": ["The parameters are for atoms at rest. Velocities are for the γ ray of 37.13 keV. The coupling is eQVzz, for the ground level's tabulated quadrupole moment Q of −543 mb (Stone, IAEA, INDC(NDS)-0833, 2021).", "The hyperfine field rests on the calculated magnetic order, leaves out its orbital and dipolar parts, and isn't given as a value. At Sb in Pd₂MnSb it was 15% too large (Phys. Rev. C 13, OSTI 7362589).", "The isomer shift is against InSb, from the density at the nucleus by a straight line that is fitted to the measured shifts of 16 sites. In our tests that line put InSb itself at +0.47 mm/s, and not at zero. How well it ranks similar crystals hasn't been tested.", "Spin–orbit coupling is left out, which can move the gradients at and beside Ce and Sb. In our tests it moved some heavy elements' by next to nothing, and Bi's in Bi₂Se₃ by over half.", "The gradients are those of the magnetic state, whose order, uneven filling of the orbitals or slight distortion can give a site a gradient or an asymmetry that the structure's symmetry forbids.", "The remaining notes are on the crystal's structure and ground state.", "r²SCAN leaves the 4f electron of trivalent Ce at the Fermi level, which can make an insulator a metal. A partly filled 4f shell has several states in r²SCAN, and a calculation can end in one that is up to 0.1 eV per atom above the lowest.", "r²SCAN can give a metal moments that are too large, or that the real one lacks, and can choose the wrong order."], "caution": "The crystal's structure or ground state is in some doubt; see the notes after the results.", "values": {"sites": {"Sb": {"isomer_shift_mm_per_s": 1.76, "quadrupole_coupling_mm_per_s": -3.14, "Vzz_1e21_V_per_m2": 7.16, "asymmetry": 0.02, "Vzz_axis": "at 79° to its shortest bond (to Rh)", "contact_hyperfine_field_T": null}}}, "structure": {"cell": {"a": 7.437, "b": 4.66, "c": 7.811}, "sites": [["Ce", "4c", 0.0155, 0.25, 0.1998], ["Rh", "4c", 0.2967, 0.25, 0.92], ["Sb", "4c", 0.1854, 0.25, 0.5906]], "relaxed_in": "r²SCAN", "starting_structure": "a measured one from the Crystallography Open Database"}, "ground_state": {"method": "r²SCAN", "program": "dft", "energy_above_hull_meV_per_atom": 0, "magnetic_order": "antiferromagnetic"}, "notes_on_the_results": {"notes": ["At Sb the calculation gives a contact hyperfine field of size 1.7 T.", "By Löwdin's projections, Sb's valence shell holds 1.47 s and 3.54 p electrons, of which the p orbital along the axis of Vzz holds 1.16 electrons, and the two across it 1.19 each on average. These counts move charge from anions to cations, so they compare only between sites with like neighbours, and to about 0.03 electron. In our tests an imbalance of under 0.2 electron followed the gradient poorly. In a few test crystals an s electron was worth about −19 mm/s of shift, and a p electron +1.", "The remaining notes are on the crystal's structure and ground state.", "A further run with spin–orbit coupling ended with markedly other moments than the ground state's, which may or may not be the coupling's doing."]}, "run_times": {"this_property": ["r²SCAN single point with electric field gradients, 2 runs (24 atoms, spin-polarised): 3.9 min (160 k-points) and 8.6 min (360 k-points) on 16 vCPUs (AMD EPYC).", "r²SCAN single point (24 atoms, 192 k-points, spin-polarised): 8.8 min on 16 vCPUs (AMD EPYC).", "Together these used 5.7 vCPU-hours."]}}